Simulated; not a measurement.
{"formula": "CrUS4", "space_group": "P2/m", "property": "effective masses", "method": {"name": "r²SCAN+rVV10 without spin–orbit coupling or phonons, as the bare bands' conductivity masses, averaged over each edge's carriers at 300 K", "program": "The DFT code and BoltzTraP2 26.3.1"}, "notes": ["The layers lie in the ab plane.", "A carrier's mass is the harmonic mean over directions.", "The distance to the next band is the least at one k-point, among the states within 0.1 eV of the edge.", "A density-of-states mass is that of one band with both spins which would hold as many carriers.", "The moments are held in their order, which a real crystal may have lost at 300 K. Another order, even of nearly the same energy, can halve or double a heavy mass.", "Values are capped at 50 mₑ. A heavier mass is only rough, and the interpolation's noise can make it far too light.", "In reality an actinide's 5f bands are much changed by spin–orbit coupling and by correlation, which are left out, so the figures for any edge that is made of them are only a rough guide.", "Coordinates of k are in the reciprocal axes of the conventional cell.", "The remaining notes are on the crystal's structure and ground state.", "A partly filled 5f shell has several states in r²SCAN, and a calculation can end in one that is up to 0.1 eV per atom above the lowest, with another gap and another ranking of the magnetic orders.", "The ground state's moments on uranium are the spins alone, without the orbital moments that spin–orbit coupling brings. The real moments on uranium, and their order, may be quite different, or they may vanish.", "r²SCAN puts the filled 5f levels of uranium too high and the empty ones too low, so the real gap may be much wider than r²SCAN's.", "With spin–orbit coupling a gap in r²SCAN+rVV10 is usually too narrow, so it needn't be nearer the real one than the gap without.", "r²SCAN+rVV10 can choose the wrong magnetic order, or give one to a crystal that really has none."], "caution": "Some of these results are doubtful; see the notes after them.", "structure": {"cell": {"a": 6.159, "b": 3.766, "c": 5.809, "beta": 89.54}, "sites": [["Cr", "1a", 0, 0, 0], ["U", "1e", 0.5, 0.5, 0], ["S", "2m", 0.3113, 0, 0.2484], ["S", "2n", 0.1452, 0.5, 0.7703]], "relaxed_in": "r²SCAN+rVV10", "starting_structure": "a calculated one from the Alexandria database"}, "values": {"electron_mass_mₑ": 6.3, "electron_masses_by_direction_mₑ": {"along b": 3.0, "at 5° from the normal to the bc plane": 9.5, "at 5° from c": 32}, "electron_mass_within_layers_mₑ": 4.5, "electron_density_of_states_mass_mₑ": 5.9, "effective_density_of_conduction_states_at_300_K_per_cm3": 3.6e+20, "conduction_bottom_at": "near k = (0, 0.4, 0)", "distance_to_the_next_conduction_band_of_its_spin_eV": 0.02, "distance_to_the_conduction_bottom_of_the_other_spin_eV": 0.57, "hole_mass_mₑ": 18, "hole_masses_by_direction_mₑ": {"along b": 6.4, "at 6° from the normal to the ab plane": "over 50", "at 6° from a": "over 50"}, "hole_mass_within_layers_mₑ": 13, "hole_density_of_states_mass_mₑ": 11, "effective_density_of_valence_states_at_300_K_per_cm3": 9.4e+20, "valence_top_at": "zone-boundary point k = (0.5, 0.5, 0)", "distance_to_the_next_valence_band_of_its_spin_eV": 0.28, "distance_to_the_valence_top_of_the_other_spin_eV": 0.31}, "ground_state": {"method": "r²SCAN+rVV10", "program": "dft", "energy_above_hull_meV_per_atom": 75, "magnetic_order": "ferromagnetic", "kind_of_order_is_decided_in_this_method": false}, "notes_on_the_results": {"notes": ["Holes, whose edge lies at the zone-boundary point k = (0.5, 0.5, 0): 6.44 mₑ along b, 100 at 6° from the normal to the ab plane and 640 at 6° from a, with a harmonic mean of 18.0. Within the layers the mass runs from 6.44 mₑ along b to 610 along a, with a harmonic mean of 12.8, or 11.4 with the heavier counted as 50. Their density-of-states mass, that of one band with both spins which would hold as many carriers as all their valleys do, is 11.2 mₑ. At the edge's own wavevector, the next band of its spin lies 0.52 eV lower. Among the states within 0.1 eV of the edge, that vertical distance falls to about 0.28 eV. The other spin's edge lies about 0.31 eV lower.", "HSE06 puts the valence top at zone-boundary point k = (0.5, 0, 0), so the holes' masses may differ from these.", "The gap of these bands, 0.75 eV, is well under HSE06's, 1.62, so their edges may be other states than the real ones, or have other shapes.", "The remaining notes are on the crystal's structure and ground state.", "The magnetic order is undecided, since the lowest states are too close to rank with confidence."], "on_the_method": {"known_error": "We have no test on magnets or on bands as narrow as its electrons' and holes', whose masses depend strongly on the functional, and whose real carriers often hop as small polarons."}}, "run_times": {"this_property": ["r²SCAN+rVV10 single point with band energies, 5 runs (6 atoms, 288 k-points, spin-polarised): from 13 s (bands at 117 k-points) to 22 s (bands at 264 k-points) on 16 vCPUs (Intel Xeon), summing to 86 s.", "BoltzTraP2, band interpolation and Boltzmann transport (6 atoms, 6 bands, 639 irreducible k-points): 8 s on 4 vCPUs (AMD EPYC).", "Together these used 23 vCPU-minutes."]}}